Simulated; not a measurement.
{"formula": "Ti2O3", "space_group": "R-3c", "property": "sound speeds, the Debye temperature, and rough estimates of the thermal conductivity", "method": {"name": "Christoffel's equation for sound, starting from the crystal as relaxed in BLYP", "program": "dft", "run_in": "BLYP", "by_quantity": ["Debye temperature, longitudinal speed of sound, transverse speed of sound: BLYP, from the elastic constants"], "in_general": "The elastic constants, from strained cells in the ground state's own method, give the speeds and the Debye temperature. Cahill's model gives the conductivity of a glass, and Slack's formula a rough one for the crystal, with no scattering calculated and the anharmonicity guessed from Poisson's ratio. In our test on 51 measured crystals, with r²SCAN's elastic constants, Slack's was typically off by a factor of 2.6, either way. The ground state's own program gives the stresses. Our own scripts fit the elastic constants to them, and apply the published formulas."}, "values": {"longitudinal_sound_speed_of_a_polycrystal_in_km/s": 8.45, "shear_sound_speed_of_a_polycrystal_in_km/s": 4.41, "Debye_mean_of_the_sound_speeds_in_km/s": 4.93, "highest_sound_speed_in_any_direction_in_km/s": 8.58, "lowest_sound_speed_in_any_direction_in_km/s": 4.19, "acoustic_impedance_of_a_polycrystal_in_MRayl": 37.3, "Debye_temperature_from_the_elastic_constants_in_K": 664, "least_lattice_thermal_conductivity_at_300_K_by_Cahill's_model_in_W/(m_K)": 1.44, "lattice_thermal_conductivity_at_300_K_by_Slack's_formula_in_W/(m_K)": null}, "structure": {"cell": {"a": 5.156, "c": 14.098}, "sites": [["Ti", "12c", 0, 0, 0.1545], ["O", "18e", 0.3125, 0, 0.25]], "relaxed_in": "BLYP", "starting_structure": "a measured one from the Crystallography Open Database"}, "notes_on_the_results": {"notes": ["Sound, from the elastic constants by the DFT code's BLYP: in a polycrystal 8.45 km/s lengthwise and 4.41 in shear, from a bulk modulus of 201 GPa, a shear modulus of 85.8 GPa and a density of 4.41 g/cm³. Its acoustic impedance is 37.3 MRayl.", "The three waves' speeds in km/s are 8.50, 4.58 and 4.41 along a; 8.11, 4.51 and 4.51 along c. Over all directions they range from 4.19 to 8.58.", "Debye temperature: 664 K, from a mean speed of 4.93 km/s, which is over the single crystal's directions and weights the slowest waves most.", "Cahill's model gives 1.44 W/(m K) at 300 K for the conductivity that its lattice would have as a glass, which is roughly the least that it could have.", "In BLYP it is a metal, whose electrons carry and scatter heat, so Slack's estimate is left out."]}, "run_times": {"this_calculation": ["BLYP relaxation in a fixed cell for the elastic constants, 4 runs (10 atoms, 13×13×13 k-mesh): from 51 s (5 steps) to 84 s (7 steps) on 16 vCPUs (AMD EPYC), summing to 4.5 min."]}}